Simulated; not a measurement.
{"material": "amorphous SiO₂/largely crystalline HfO₂ with an oxide layer of 75% Sc and 25% Nb", "family": "dipole layers between amorphous silica and largely crystalline hafnia", "design": {"dopant": "Sc", "codopant": "Nb", "share": 25}, "added_cations_1e14_per_cm2": {"Nb": 1.81, "Sc": 5.44}, "method": "Learned potentials made this structure. NEP89 quenched the two films, and PET-MAD relaxed them, and then, with every mass set to 25 u, melted the middle of the stack at 5000 K, held it at 3200 K for 4.5 ps, cooled it to 1400 K in 9 ps and then to 100 K, and relaxed it. r²SCAN at 500 eV (PAW, Γ point, dipole correction) then relaxed it for up to 12 steps, towards 0.12 eV/Å. Atoms tagged 0 stayed where the potentials put them, and those tagged 2 moved as one body. The undoped stacks' and crystalline oxides' values were calculated beforehand in the DFT code, with the same PAW files. A threshold shift is the vacuum step of a blank, which is the same stack with a layer of HfO₂, less this stack's.", "check_against_measurements": "This method missed its check: for six elements, differences between mean shifts were 0.32 V off, where 0.25 was allowed and predicting no change gives 0.44. That supports a large change's direction, and not its size. The other quantities are unchecked. No measured shift was compared for Nb. Measured with Sc alone, in other stacks: −0.05 V for a whole film of its oxide, with fixed charge taken out (Adachi et al., ECS Transactions 11(4), 157, 2007).", "limits": "There is no silicon channel, gate metal or fixed charge, and the layer was put at the interface by hand. The potentials have no explicit long-range electrostatics. PET-MAD's energies favour large dipoles more than r²SCAN's do, so it probably exaggerates differences between layers. The slab's free faces can set its gap. The melt's height is fixed by an assumed volume for each oxide, which the added thickness mostly repeats.", "note": "This is one small glass. Its step scatters from glass to glass by 0.6 to 1.2 V, depending on the layer, so only the mean of many is a prediction. A state's shares are as the DFT code divides it among the atoms, and another division would give other shares.", "zero_of_the_shifts": "The blank only adds HfO₂ to HfO₂, which should shift nothing, yet its vacuum step lies 0.26 ± 0.05 V from that of the stack with no layer, for an unknown cause. So the zero of these shifts is unsure by about that much, and those from the blank were mostly more negative than the measured ones. This layer's mean shift is negative from the blank and positive from the stack with no layer, so the calculation doesn't show which way it moves a threshold.", "threshold_shift_of_all_cells_V": {"mean": -0.209, "standard_error": 0.058, "cells": 128, "mean_from_the_stack_with_no_layer": 0.055}, "r2SCAN": {"vacuum_step_hafnia_less_silica_eV": -0.251, "slab_gap_eV": 3.404, "highest_filled_state_shares": {"Si": 0.0, "O": 0.96, "Hf": 0.04, "Sc": 0.0, "Nb": 0.0}, "lowest_empty_state_shares": {"Si": 0.01, "O": 0.32, "Hf": 0.04, "Sc": 0.03, "Nb": 0.6}, "threshold_shift_V": -1.771, "largest_force_left_eV_per_angstrom": 0.194, "dopants": {"Nb": {"effective_coordination_number": 4.67, "oxygen_bond_angstrom": 1.907, "share_of_its_oxygens_on_Si": 0.3, "share_of_its_oxygens_on_Hf": 0.5}, "Sc": {"effective_coordination_number": 4.68, "oxygen_bond_angstrom": 2.046, "share_of_its_oxygens_on_Si": 0.48, "share_of_its_oxygens_on_Hf": 0.48}}, "Si_O_Si_bridges": 40, "oxygens_on_one_Si": 16, "O_O_bonds": 0}, "structure_from_the_learned_potentials": {"cell_angstrom": [10.5, 10.5, 29.0], "elements": "Si O O Si O O Si O O O O O O O O O O O Si Si O Si O O O O Si Si O O Si O O Si Si O Si O Si Si O O O O Si Si O O O O O O O Si Si O O O Si Si Si O O Si O O O Si O O O Si O Hf Hf O Hf O O O Hf O O Hf O O O O O O Hf Hf Hf O O O O Hf O Hf Hf O O Hf Hf O O Hf O Hf Hf O Hf O Hf O Hf O O O O O Hf O O Hf O O O Hf O O O O O O O O O O O Hf O Hf O O Sc O O Sc Sc O Sc Sc O O O O Nb O O O Sc O Nb O", "tags": "1101100101110010011011110110010001000101000001111001001000110110100010101112221221122122211212112222111212211222211211112211221211212112212211121111111111111111111111", "positions_angstrom": [[4.36, 9.495, 11.625], [3.397, 6.627, 9.95], [6.627, 9.704, 5.532], [8.702, 2.563, 12.129], [2.644, 2.995, 13.488], [6.718, 4.893, 7.726], [4.509, 2.993, 8.44], [5.878, 2.937, 9.317], [7.6, 8.615, 7.824], [9.719, 2.691, 13.42], [7.56, 3.726, 12.319], [9.122, 9.501, 10.058], [5.556, 5.339, 5.389], [1.045, 4.351, 6.05], [4.057, 9.825, 10.042], [8.348, 3.036, 8.39], [1.243, 9.675, 5.663], [7.554, 4.916, 10.136], [2.06, 4.149, 12.516], [0.204, 8.68, 6.44], [4.335, 7.882, 11.93], [6.753, 0.316, 13.11], [3.268, 10.169, 12.642], [0.842, 8.25, 10.871], [4.457, 6.346, 7.509], [7.949, 1.126, 12.304], [4.11, 6.351, 11.443], [7.862, 9.688, 6.609], [9.864, 2.401, 6.353], [1.678, 3.087, 11.21], [4.021, 10.445, 8.549], [7.293, 3.114, 5.941], [2.915, 6.08, 5.416], [0.473, 3.457, 10.036], [3.371, 5.82, 8.571], [4.822, 3.277, 6.86], [7.117, 3.914, 8.97], [0.492, 0.302, 11.571], [1.555, 5.878, 6.305], [7.117, 5.194, 11.682], [3.652, 4.265, 8.989], [3.831, 10.454, 5.429], [1.917, 5.953, 7.887], [3.85, 1.557, 8.638], [6.113, 4.17, 6.388], [10.302, 3.931, 14.288], [9.314, 6.995, 9.037], [9.511, 8.878, 12.636], [5.794, 10.166, 11.951], [1.891, 1.73, 6.282], [5.171, 9.845, 7.567], [0.737, 4.776, 13.258], [8.015, 0.734, 7.098], [0.844, 2.901, 6.786], [10.46, 8.973, 16.104], [9.223, 9.119, 5.931], [2.683, 10.059, 7.714], [0.941, 3.118, 8.4], [10.263, 9.378, 11.305], [9.051, 8.53, 8.773], [2.395, 0.167, 6.227], [3.0, 5.417, 12.177], [7.774, 6.355, 12.556], [8.362, 2.306, 6.919], [1.35, 8.819, 15.35], [4.749, 7.971, 5.51], [0.517, 7.113, 6.048], [4.431, 6.442, 5.895], [0.142, 8.668, 17.764], [0.293, 8.938, 8.047], [9.634, 2.769, 10.761], [5.069, 9.499, 5.968], [7.904, 9.027, 17.835], [6.384, 2.206, 19.451], [8.486, 0.628, 17.522], [3.671, 9.104, 21.791], [4.788, 7.355, 22.08], [6.154, 0.352, 23.553], [5.05, 7.357, 19.946], [3.67, 5.609, 21.792], [4.786, 0.354, 22.078], [5.109, 5.692, 17.937], [3.917, 0.746, 16.038], [7.452, 9.098, 23.181], [3.671, 2.106, 21.79], [10.271, 7.406, 19.917], [8.922, 5.601, 21.792], [6.198, 2.098, 21.594], [8.596, 0.348, 23.603], [5.207, 9.052, 17.948], [9.121, 7.322, 18.19], [2.203, 9.102, 23.185], [1.183, 5.558, 19.451], [3.347, 3.856, 23.604], [7.78, 5.578, 17.591], [4.887, 2.164, 18.029], [8.596, 3.847, 23.602], [4.786, 3.857, 22.078], [8.601, 7.35, 23.609], [7.448, 2.098, 23.179], [3.774, 0.303, 18.214], [9.357, 7.791, 15.767], [2.596, 5.74, 17.879], [2.201, 2.105, 23.18], [3.759, 7.391, 18.349], [0.905, 3.855, 23.554], [8.923, 9.098, 21.791], [1.201, 9.135, 19.498], [2.081, 1.765, 17.524], [10.04, 7.35, 22.083], [10.036, 3.85, 22.079], [0.952, 9.093, 21.601], [7.451, 5.599, 23.181], [10.368, 0.232, 19.933], [6.554, 9.16, 19.46], [3.352, 7.357, 23.611], [0.949, 1.986, 19.422], [9.75, 10.434, 16.133], [3.756, 3.404, 16.107], [5.068, 0.326, 19.884], [6.199, 9.096, 21.597], [6.159, 7.35, 23.554], [3.805, 4.075, 18.117], [2.267, 3.724, 19.375], [6.155, 3.853, 23.552], [2.2, 5.605, 23.184], [2.36, 0.428, 19.656], [0.948, 2.098, 21.596], [4.999, 3.936, 19.888], [5.658, 2.016, 15.913], [6.199, 5.6, 21.596], [10.241, 5.566, 18.056], [0.949, 5.599, 21.598], [10.337, 3.821, 19.978], [9.934, 2.07, 18.07], [3.347, 0.356, 23.603], [8.92, 2.097, 21.788], [7.449, 2.511, 17.565], [0.909, 7.349, 23.559], [0.905, 0.354, 23.554], [7.546, 0.51, 19.406], [6.416, 5.62, 19.506], [7.594, 7.281, 19.6], [10.037, 0.349, 22.079], [0.705, 3.366, 15.524], [0.473, 5.031, 10.183], [8.391, 7.866, 13.748], [4.485, 8.541, 15.374], [6.731, 0.408, 16.443], [3.03, 9.644, 14.796], [9.042, 3.846, 18.378], [9.105, 4.825, 14.952], [6.242, 8.95, 15.93], [0.664, 6.856, 9.588], [7.166, 9.518, 14.051], [2.692, 9.096, 17.959], [7.547, 3.925, 19.733], [5.487, 5.508, 11.522], [2.26, 2.259, 15.691], [1.766, 0.872, 14.532], [6.301, 3.968, 15.452], [6.854, 6.975, 15.239], [1.886, 1.191, 12.516], [2.322, 7.35, 19.78], [7.45, 5.33, 15.731], [5.956, 1.382, 14.053]]}, "structure_after_r2SCAN": {"cell_angstrom": [10.5, 10.5, 29.0], "elements": "Si O O Si O O Si O O O O O O O O O O O Si Si O Si O O O O Si Si O O Si O O Si Si O Si O Si Si O O O O Si Si O O O O O O O Si Si O O O Si Si Si O O Si O O O Si O O O Si O Hf Hf O Hf O O O Hf O O Hf O O O O O O Hf Hf Hf O O O O Hf O Hf Hf O O Hf Hf O O Hf O Hf Hf O Hf O Hf O Hf O O O O O Hf O O Hf O O O Hf O O O O O O O O O O O Hf O Hf O O Sc O O Sc Sc O Sc Sc O O O O Nb O O O Sc O Nb O", "tags": "1101100101110010011011110110010001000101000001111001001000110110100010101112221221122122211212112222111212211222211211112211221211212112212211121111111111111111111111", "positions_angstrom": [[4.398, 9.442, 11.52], [3.434, 6.633, 9.937], [6.627, 9.704, 5.532], [8.762, 2.468, 11.986], [2.727, 2.938, 13.248], [6.718, 4.893, 7.726], [4.509, 2.993, 8.44], [5.873, 2.951, 9.323], [7.6, 8.615, 7.824], [9.727, 2.609, 13.294], [7.544, 3.548, 12.165], [9.118, 9.548, 9.974], [5.556, 5.339, 5.389], [1.045, 4.351, 6.05], [3.928, 9.729, 9.98], [8.348, 3.036, 8.39], [1.243, 9.675, 5.663], [7.581, 4.937, 10.119], [2.096, 4.121, 12.331], [0.204, 8.68, 6.44], [4.496, 7.838, 11.867], [6.715, 0.392, 12.76], [3.362, 10.07, 12.595], [0.863, 8.288, 10.798], [4.457, 6.346, 7.509], [8.042, 1.022, 12.029], [4.17, 6.32, 11.406], [7.862, 9.688, 6.609], [9.864, 2.401, 6.353], [1.762, 3.068, 11.04], [4.021, 10.445, 8.549], [7.293, 3.114, 5.941], [2.915, 6.08, 5.416], [0.505, 3.467, 9.98], [3.371, 5.82, 8.571], [4.822, 3.277, 6.86], [7.117, 3.914, 8.97], [0.541, 0.347, 11.37], [1.555, 5.878, 6.305], [7.11, 5.038, 11.674], [3.652, 4.265, 8.989], [3.831, 10.454, 5.429], [1.917, 5.953, 7.887], [3.85, 1.557, 8.638], [6.113, 4.17, 6.388], [10.345, 3.876, 14.103], [9.309, 6.999, 9.03], [9.495, 8.943, 12.483], [5.808, 10.225, 11.568], [1.891, 1.73, 6.282], [5.171, 9.845, 7.567], [0.741, 4.695, 13.016], [8.015, 0.734, 7.098], [0.844, 2.901, 6.786], [10.349, 9.01, 15.491], [9.223, 9.119, 5.931], [2.683, 10.059, 7.714], [0.941, 3.118, 8.4], [10.288, 9.435, 11.186], [9.054, 8.53, 8.741], [2.395, 0.167, 6.227], [3.041, 5.409, 12.12], [7.753, 6.07, 12.741], [8.362, 2.306, 6.919], [1.198, 8.694, 14.716], [4.749, 7.971, 5.51], [0.517, 7.113, 6.048], [4.431, 6.442, 5.895], [0.046, 8.841, 17.15], [0.293, 8.938, 8.047], [9.684, 2.764, 10.654], [5.069, 9.499, 5.968], [7.8, 9.096, 17.187], [6.458, 2.361, 18.876], [8.507, 0.738, 16.903], [3.689, 9.263, 21.162], [4.807, 7.515, 21.451], [6.172, 0.512, 22.924], [5.062, 7.519, 19.256], [3.688, 5.768, 21.163], [4.804, 0.514, 21.448], [5.098, 5.805, 17.313], [3.988, 0.818, 15.567], [7.47, 9.257, 22.552], [3.689, 2.266, 21.161], [10.287, 7.559, 19.301], [8.94, 5.761, 21.163], [6.216, 2.258, 20.965], [8.614, 0.508, 22.974], [5.181, 9.336, 17.476], [9.092, 7.418, 17.611], [2.222, 9.262, 22.556], [1.212, 5.751, 18.813], [3.365, 4.016, 22.975], [7.75, 5.732, 16.98], [4.962, 2.302, 17.493], [8.614, 4.006, 22.973], [4.804, 4.016, 21.449], [8.619, 7.51, 22.98], [7.467, 2.257, 22.55], [3.797, 0.502, 17.755], [9.255, 7.781, 15.269], [2.597, 5.853, 17.221], [2.219, 2.264, 22.551], [3.783, 7.558, 17.503], [0.923, 4.014, 22.925], [8.941, 9.257, 21.162], [1.197, 9.298, 18.845], [2.248, 2.006, 17.132], [10.058, 7.509, 21.454], [10.054, 4.009, 21.45], [0.97, 9.253, 20.972], [7.469, 5.758, 22.552], [10.356, 0.397, 19.298], [6.568, 9.288, 18.906], [3.371, 7.516, 22.982], [0.943, 2.159, 18.836], [9.632, 10.453, 15.421], [3.892, 3.489, 15.582], [5.12, 0.522, 19.352], [6.218, 9.256, 20.968], [6.177, 7.51, 22.925], [3.794, 4.211, 17.572], [2.283, 3.938, 18.866], [6.173, 4.012, 22.923], [2.219, 5.764, 22.555], [2.362, 0.536, 19.15], [0.966, 2.258, 20.967], [5.031, 4.091, 19.286], [5.762, 2.215, 15.452], [6.217, 5.759, 20.967], [10.255, 5.728, 17.437], [0.967, 5.758, 20.969], [10.327, 3.962, 19.322], [9.954, 2.182, 17.425], [3.365, 0.515, 22.974], [8.939, 2.257, 21.159], [7.473, 2.64, 16.864], [0.928, 7.509, 22.93], [0.923, 0.514, 22.924], [7.578, 0.638, 18.766], [6.405, 5.777, 18.87], [7.617, 7.419, 19.038], [10.055, 0.508, 21.45], [0.852, 3.37, 15.258], [0.513, 5.04, 10.159], [8.218, 7.988, 13.462], [4.263, 8.236, 15.451], [6.736, 0.518, 15.9], [2.933, 9.542, 14.774], [9.074, 3.997, 17.662], [9.183, 4.729, 14.813], [6.159, 9.069, 15.625], [0.667, 6.865, 9.566], [6.978, 9.579, 13.705], [2.624, 9.388, 17.194], [7.579, 4.073, 19.052], [5.514, 5.429, 11.493], [2.426, 2.282, 15.243], [1.742, 0.814, 14.264], [6.302, 4.171, 14.838], [6.72, 7.199, 14.86], [2.007, 1.1, 12.316], [2.329, 7.565, 18.997], [7.44, 5.518, 15.094], [5.941, 1.549, 13.567]]}, "run_times": ["melt and quench of 2 cells with the learned potential PET-MAD, 64 runs (166 atoms): 2,977 to 4,756 s each on 4 vCPUs (AMD EPYC, Intel Xeon).", "r²SCAN relaxation, 128 runs (166 atoms): 106 to 1,069 s each on 16 vCPUs (AMD EPYC, Intel Xeon).", "HSE06 single point, 4 runs (166 atoms): 467 to 502 s each on 16 vCPUs (AMD EPYC)."]}